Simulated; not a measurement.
{"formula": "Ca3HfZr2N6", "space_group": "C2/m", "property": "point defect", "of": {"defect": "Ca vacancy", "site": ["Ca", "2a", 0, 0, 0]}, "method": {"name": "HSE06 supercell at one k-point, with the atoms held where r²SCAN left them after a search in PBEsol, and corrected for its size", "program": "VASP 6.6.1, with our DFT code for the band gap and the permittivities, our DFT code for the step to the valence-band top, and pydefect 0.10.1 for the correction", "known_error": "This sort of defect wasn't checked systematically, but donors' levels deeper than 0.1 eV were 0.3 eV from measured ones on average, and anion vacancies' 0.5 eV. Any check of this hybrid's levels against measurement, here or in the notes, used r²SCAN's step from the supercell's highest filled level to the valence-band top. None was repeated with the hybrid's own step, which is used here. That step is calculated in our DFT code, and is taken to be the same in VASP."}, "notes": ["Only the nearest neighbours are listed, so longer bonds may be left out."], "caution": "Some of these results are doubtful; see the notes after them.", "values": {"host_band_gap_eV": 1.41, "stable_charges": [2, -2], "transition_levels": [{"charges": "+2/-2", "above_valence_band_eV": 0.11, "below_conduction_band_eV": 1.31}]}, "structure": {"cell": {"a": 14.691, "b": 3.3, "c": 6.767, "beta": 105.31}, "sites": [["Ca", "2a", 0, 0, 0], ["Ca", "4i", 0.3335, 0, 0.6664], ["Hf", "2c", 0, 0, 0.5], ["Zr", "4i", 0.3337, 0, 0.1672], ["N", "4i", 0.1578, 0, 0.6016], ["N", "4i", 0.1744, 0, 0.0638], ["N", "4i", 0.4927, 0, 0.2718]], "relaxed_in": "r²SCAN", "starting_structure": "a calculated one from the Alexandria database"}, "ground_state": {"method": "r²SCAN", "program": "our DFT code", "energy_above_hull_meV_per_atom": 1, "magnetic_order": "none"}, "notes_on_the_results": {"notes": ["Charges from +2 to −2 were calculated, in a supercell of 72 atoms whose images lie 9.9 Å apart. There, at one mean-value k-point, away from Γ, VASP relaxed 25 defect structures with PBEsol, and then, with r²SCAN, the best at each charge that the defect held. A relaxation stops, often at its first step in the second functional, once it is predicted to gain under 4 meV more in the first or 8 meV in the second, and that gain is counted. One that runs out of steps may have up to 50 meV left. The size correction (after Kumagai and Oba) uses a static permittivity of 29 to 93 by axis. Of two sites it is on the one that is lowest at a charge of −2, by 0.07 eV in PBEsol. Its other charges were started only there, and on another site its levels may differ.", "VASP then ran HSE06 on four of the defect's structures and on the perfect cell, with the atoms held. Those are the states that were stable in r²SCAN or might become so, and the hybrid hasn't tested any other charge. The valence-band top is the perfect cell's highest level, moved by HSE06's own step from its k-point to the true top, and the gap of 1.4 eV is HSE06's by our DFT code. These values leave out spin–orbit coupling, which narrows the ground state's gap by 0.02 eV. The step from the perfect cell's highest filled level to the valence-band top is 0.44 eV, by two HSE06 runs in our DFT code on r²SCAN's structures: the perfect supercell at its one k-point, and the crystal's own cell on a k-mesh. Having only one k-point shifts that level, usually downwards through the exact exchange, and counting the step from it cancels that error.", "A hybrid can put a charge's structures and spins in another order than r²SCAN does, and tends to favour bonds between anions. So any other one that r²SCAN had relaxed was to be repeated too, if by r²SCAN's differences of energy it would come within 0.2 eV of being stable in HSE06, or within 0.8 eV where it has more such bonds than r²SCAN's choice. None came so near.", "As the Fermi level rises through the gap, the defect's charge goes from +2 to −2. (+2/−2) lies 0.11 eV above the valence-band top and 1.31 eV below the conduction-band bottom. It takes more than one electron at once (negative U), and there the charge +1 lies 0.61 eV higher, 0 lies 0.20 eV higher by a hydrogen-like estimate and −1 lies 0.10 eV higher by a hydrogen-like estimate.", "Counting from the valence-band top, the study from r²SCAN's energies, in the same gap, has (+2/−2) at 0.10 eV.", "At a charge of −2, its 6 nearest N (at first 2.49 Å away) move about 0.1 Å outwards. At a charge of +2, one N atom nearby moves 2.5 Å, into the empty site, and then has 1 N at 1.25 Å.", "At a charge of +2, HSE06 leaves a force of 0.9 eV/Å, net of any in the perfect cell, on an atom, so that state might gain up to some tenths of an eV by relaxing.", "At a charge of 0 or above, the vacancy's holes can bond the anions around it in many ways. So further starting structures brought those anions together, or moved one towards the empty site. The most promising new structures, if any, were also relaxed in r²SCAN, and count where it finds them clearly lower. A still lower one isn't ruled out. That near the valence-band top, and at so high a charge, (+2/−2) may not lie in the gap at all, given the error of the correction for the cell's size.", "The remaining notes are on the crystal's structure and ground state.", "At its size, the gap in r²SCAN is typically 20 to 40% too narrow, by our tests, and can be under half the real one."]}, "run_times": {"this_property": ["Our DFT code, r²SCAN single point (12 atoms, 64 k-points): 11 s on 4 vCPUs (AMD EPYC).", "Our DFT code, HSE06 single point with band energies (12 atoms, 96 k-points, bands at 2 k-points): 52 min on 16 vCPUs (AMD EPYC).", "Our DFT code, r²SCAN single point with band energies (12 atoms, 135 k-points, bands at 4 k-points): 20 s on 4 vCPUs (Intel Xeon).", "Our DFT code, r²SCAN DFPT Γ-point phonons, permittivity and Born charges with their ground state (12 atoms, 160 k-points, further k-points of its own for the field's response): 89 s on 16 vCPUs (AMD EPYC).", "pydefect, finite-size charge corrections, 25 runs: 2 to 4 s each on 4 vCPUs, summing to 59 s.", "Our DFT code, HSE06 single point of the perfect supercell for the step to the valence-band top (72 atoms, 1 k-point): 50 s on 16 vCPUs (Intel Xeon).", "Our DFT code, HSE06 single point with band edges for the step to the valence-band top (12 atoms, 128 k-points): 50 s on 16 vCPUs (Intel Xeon).", "Its runs, timed or not, include those on the perfect crystal, and the semilocal search for the defect's structures."]}}